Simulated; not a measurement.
{"formula": "CoInGa2O6", "space_group": "C2/c", "property": "dielectric response", "method": {"name": "r²SCAN+U (U = 2.3 eV on Co) finite displacements for the vibrations and the Born charges, by forces and Berry phases, and HSE06 perturbation theory for the electronic permittivity, at 0 K, in its magnetic order and averaged over that order's domains", "program": "dft", "known_error": "In our tests of this method on magnetic insulators in which HSE06 gave a value, most of them with a U, the electronic permittivity was typically 5% from the measured one (12 crystals, whose mean errors reached 10%), and the static one typically 7% (15, many measured at room temperature, whose mean errors reached 21%)."}, "notes": ["Perturbation theory here doesn't take r²SCAN with spin, so the electronic permittivity is HSE06's, on the same structure.", "The indices and the reflectance, at normal incidence, hold well below the gap and above the vibrations, and the polarisability is by Clausius and Mossotti's relation. A single permittivity is a mean over directions, and the single index and the reflectance follow from the mean electronic permittivity. The principal indices are listed lowest first, and the birefringence is their spread.", "Tensors have x along a and y in the plane of a and b, and a Born tensor is that of the atom at its site's listed position, with a row for each direction of the field. An element's sites are numbered in the structure's order.", "The listed frequencies are harmonic, at Γ and transverse, with each degenerate set given once. Stability away from Γ wasn't calculated.", "The remaining notes are on the crystal's structure and ground state.", "In our tests on oxides, the gap in r²SCAN with a U missed measured ones by 0.5 eV on average, and was about as often too wide as too narrow.", "r²SCAN+U can choose the wrong magnetic order, or give one to a crystal that really has none."], "values": {"static_permittivity": 12.3, "electronic_permittivity": 4.42, "ionic_permittivity": 7.91, "refractive_index": 2.1, "principal_refractive_indices": [2.009, 2.036, 2.251], "birefringence": 0.243, "reflectance_below_the_gap": 0.126, "electronic_polarisability_Å3_per_formula_unit": 14.7, "static_permittivity_tensor": [[12.9, 0, 0.5], [0, 11.1, 0], [0.5, 0, 13.0]], "electronic_permittivity_tensor": [[4.05, 0, 0.11], [0, 4.15, 0], [0.11, 0, 5.06]], "born_charges_e": [{"site": "Co", "mean": 3.65, "tensor": [[3.03, 0, 0.09], [0, 3.17, 0], [0.49, 0, 4.74]]}, {"site": "In", "mean": 3.34, "tensor": [[2.65, 0, 0.05], [0, 3.66, 0], [-0.53, 0, 3.69]]}, {"site": "Ga", "mean": 3.05, "tensor": [[3.21, -0.12, 0.21], [0.03, 2.71, 0.09], [0.3, -0.38, 3.23]]}, {"site": "O1", "mean": -2.27, "tensor": [[-1.59, 0.38, -0.56], [0.35, -1.96, 0.13], [-0.48, 0.04, -3.28]]}, {"site": "O2", "mean": -2.2, "tensor": [[-2.57, -0.07, -0.15], [-0.18, -2.08, -0.02], [-0.15, 0.13, -1.96]]}, {"site": "O3", "mean": -2.06, "tensor": [[-1.9, 0.44, 0.43], [0.48, -2.09, 0.14], [0.35, 0.06, -2.2]]}], "infrared_active_frequencies_cm-1": [117, 141, 155, 194, 211, 222, 223, 246, 250, 266, 279, 318, 341, 355, 361, 392, 434, 464, 521, 522, 593, 605, 612, 642, 690, 695, 700], "permittivity_that_each_adds": [0.4, 0.17, 0.06, 0.29, 0.55, 0.03, 1.21, 0.12, 0.0, 0.45, 0.0, 0.27, 0.52, 0.92, 0.2, 0.51, 0.3, 0.58, 0.52, 0.03, 0.53, 0.06, 0.0, 0.04, 0.08, 0.07, 0.01], "other_optical_frequencies_cm-1": [80, 118, 125, 137, 154, 160, 173, 186, 222, 234, 243, 284, 288, 295, 356, 360, 380, 388, 401, 428, 471, 489, 546, 573, 611, 630, 642, 658, 708, 724], "highest_polar_longitudinal_frequency_cm-1": 768}, "structure": {"cell": {"a": 9.642, "b": 9.2, "c": 5.286, "beta": 100.14}, "sites": [["Co", "4e", 0, 0.2225, 0.25], ["In", "4e", 0, 0.5932, 0.25], ["Ga", "8f", 0.1867, 0.0895, 0.7958], ["O", "8f", 0.1072, 0.2377, 0.5863], ["O", "8f", 0.1171, 0.4059, 0.1358], ["O", "8f", 0.1358, 0.0814, 0.1183]], "relaxed_in": "r²SCAN+U (U = 2.3 eV on Co)", "starting_structure": "a calculated one from the Alexandria database"}, "ground_state": {"method": "r²SCAN+U", "program": "dft", "energy_above_hull_meV_per_atom": 75, "magnetic_order": "antiferromagnetic", "kind_of_order_is_decided_in_this_method": false}, "notes_on_the_results": {"notes": ["Of the 7.91 that the ions add to the mean permittivity, 1.21 comes from the vibration at 223 cm⁻¹ (kinetic energy 56% O, 26% Co and 16% Ga) and 0.92 from that at 355 cm⁻¹ (84% O). The lowest vibration that adds 0.1 or more is at 117 cm⁻¹ (44% In, 22% Co, 17% Ga and 17% O), and adds 0.40. The polar vibrations' mean frequency, weighted by what each adds and taken over inverse squares, is 255 cm⁻¹.", "The lowest optical vibration's kinetic energy is 67% In and 20% Ga, and the highest one's 96% O.", "The structure's symmetry forbids piezoelectricity.", "A comparison in PBEsol, with a U of 3.32 eV on Co, on the crystal relaxed again, gave no result. One of its runs stopped before its end. That relaxation, and any run in PBEsol with phonons or Berry phases, count in this record's times, but not in its values."]}, "run_times": {"this_property": ["r²SCAN+U finite-difference Γ-point phonons with their ground state (40 atoms, 36 k-points, spin-polarised): 70 min on 16 vCPUs (Intel Xeon).", "r²SCAN+U single point with Berry-phase polarisation, 61 runs (40 atoms, 80 k-points, spin-polarised): 47 s to 4.0 min each on 16 vCPUs, summing to 2.5 h.", "HSE06 single point (40 atoms, 12 k-points, spin-polarised): 17 min on 16 vCPUs (Intel Xeon).", "HSE06 DFPT permittivity and Born charges with their ground state (40 atoms, 12 k-points, further k-points of its own for the field's response, spin-polarised): 17 min on 32 vCPUs (Intel Xeon).", "PBEsol+U single point, 3 runs (40 atoms, spin-polarised): from 21 s (24 k-points) to 40 s (96 k-points) on 16 vCPUs (Intel Xeon), summing to 83 s.", "PBEsol+U search for the lowest filling of the orbitals (40 atoms, 8 k-points, spin-polarised, light settings): 1.7 min on 16 vCPUs (Intel Xeon).", "PBEsol+U relaxation (40 atoms, 24 k-points, spin-polarised, 5 steps): 21 s on 16 vCPUs (Intel Xeon).", "PBEsol+U single point with band energies, 3 runs (40 atoms, 96 k-points, spin-polarised): from 54 s (bands at 15 k-points) to 2.2 min (bands at 107 k-points) on 16 vCPUs (Intel Xeon), summing to 5.1 min.", "PBEsol+U DFPT Γ-point phonons, permittivity and Born charges with their ground state, unfinished (40 atoms, 48 k-points, spin-polarised): 15 h on 16 vCPUs (Intel Xeon).", "Together these used 315 vCPU-hours."]}}